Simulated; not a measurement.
{"formula": "Ag2ZrF8", "space_group": "P-3m1", "property": "band gap and magnetic moments under pressure", "method": {"name": "r²SCAN, from cells of slightly less and more volume with the shape and atoms relaxed, at 0 K", "program": "dft", "known_error": "In our tests of r²SCAN on nine mostly stiff crystals without moments, the gap's dE/d ln V was on average 1.0 eV from the measured one and its dE/dP 7 meV per GPa, though a soft crystal's error per GPa can be many times that, and those tests say nothing of a magnet's slopes."}, "notes": ["The remaining notes are on the crystal's structure and ground state.", "r²SCAN can choose the wrong magnetic order, or give one to a crystal that really has none."], "caution": "Some of these results are doubtful; see the notes after them.", "structure": {"cell": {"a": 6.789, "c": 4.148}, "sites": [["Ag", "2d", "1/3", "2/3", 0.2633], ["Zr", "1a", 0, 0, 0], ["F", "2d", "1/3", "2/3", 0.7632], ["F", "6i", 0.1456, 0.8544, 0.2547]], "relaxed_in": "r²SCAN", "starting_structure": "a calculated one from the Alexandria database"}, "values": {"gap_slope_with_pressure_meV_per_GPa": -0.1, "gap_slope_with_log_volume_eV": 0.01, "least_direct_gap_slope_with_log_volume_eV": 0.01, "log_moment_slope_with_log_volume": 0.35, "hydrostatic_bulk_modulus_GPa": 76.7}, "ground_state": {"method": "r²SCAN", "program": "dft", "energy_above_hull_meV_per_atom": 124, "band_gap_eV": 0.88, "magnetic_order": "antiferromagnetic"}, "notes_on_the_results": {"notes": ["With 2% less and more volume (steps of 0.02 in ln V), and the shape and atoms relaxed, in the same magnetic order, the pressure changes by +1.61 and −1.46 GPa, which is a bulk modulus of 76.7 GPa. Each 1% of volume changes a by 0.37% and c by 0.25%.", "The r²SCAN gap changes by −1 meV when squeezed and by −1 meV when stretched, so dE/d ln V is 0.01 eV and dE/dP is −0.1 meV per GPa. The two sides differ, so that slope is rough.", "The gap stays direct, so the least direct gap has nearly the same slope.", "The integral of the spin density's size, which is 0.11 μB per atom, changes by −0.75% when squeezed and by +0.66% when stretched, so d ln m/d ln V is 0.35.", "In this method a strain lowers the structure's energy, so it is mechanically unstable, and these results are for it with its symmetry kept.", "A slope of under 1 eV in the volume is within the method's error, so even its sign is unsure.", "The remaining notes are on the crystal's structure and ground state.", "Without a U, the gap in r²SCAN of a compound with moments on an open d shell can be several times too narrow."]}, "run_times": {"this_property": ["r²SCAN relaxation in a fixed cell, 5 runs (22 atoms, 144 k-points, spin-polarised): from 28 s (1 step) to 92 s (4 steps) on 16 vCPUs (Intel Xeon), summing to 4.1 min.", "r²SCAN single point with band energies, 3 runs (22 atoms, 144 k-points, bands at 17 k-points, spin-polarised): 22 to 26 s each on 16 vCPUs (Intel Xeon), summing to 72 s.", "Together these used 84 vCPU-minutes."]}}